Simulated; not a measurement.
{"formula": "Cs2PdC2", "space_group": "P-3m1", "property": "phonon spectrum", "method": {"name": "harmonic phonons by finite displacements in r²SCAN", "program": "The DFT code for the forces and phonopy 4.13 for the interpolation, with our own scripts for the force constants and sums", "known_error": "In our tests of r²SCAN on insulators without moments, the highest optical frequency at Γ, without any longitudinal shift, was typically 1.3% from the measured one (91 crystals) and the entropy at 298 K 1.2% (62), with nine in ten within about 6 and 4%, but one soft polar mode was 30% too low."}, "notes": ["The force constants are from frozen waves at 4 distinct wavevectors, on a superlattice that is at least 10 Å across.", "The LO–TO splitting is from Born charges and ε∞ found by perturbation theory with r²SCAN.", "The sums over the modes are given whether or not the crystal survives to each temperature, and leave out anharmonicity and thermal expansion.", "An instability between the calculated wavevectors could be missed, as could a weak one to a uniform strain.", "The Debye temperature is that of a Debye spectrum with the same mean frequency, and can lie far from the usual one, which rests on the sound waves.", "Wavevectors q are in the reciprocal axes of the conventional cell.", "The remaining notes are on the crystal's structure and ground state.", "In an intermetallic compound, boride, carbide or silicide of a transition metal, the gap in r²SCAN can be too wide as well as too narrow."], "caution": "Some of these results are doubtful; see the notes after them.", "structure": {"cell": {"a": 5.678, "c": 5.279}, "sites": [["Cs", "2d", "1/3", "2/3", 0.2758], ["Pd", "1a", 0, 0, 0], ["C", "2c", 0, 0, 0.3804]], "relaxed_in": "r²SCAN", "starting_structure": "a measured one from the Crystallography Open Database"}, "values": {"has_imaginary_modes": false, "highest_frequency_cm-1": 1862, "optical_frequencies_at_gamma_cm-1": [27, 48, 68, 68, 86, 86, 297, 297, 362, 362, 504, 1861], "frequencies_at_zone_boundary_cm-1": {"M": [21, 30, 37, 39, 48, 62, 81, 88, 90, 295, 306, 361, 362, 503, 1862], "L": [32, 32, 36, 54, 67, 70, 79, 82, 176, 191, 219, 461, 462, 563, 1839], "A": [40, 40, 40, 40, 46, 46, 86, 86, 179, 179, 220, 462, 462, 563, 1843]}, "dispersion_cm-1": {"(ζ, 0, 0)": {"ζ = 0": [0, 0, 0, 27, 48, 68, 68, 86, 111, 297, 311, 362, 362, 504, 1861], "ζ = 1/8*": [8, 12, 24, 27, 47, 66, 67, 87, 110, 296, 310, 362, 362, 503, 1861], "ζ = 1/4*": [15, 23, 27, 43, 47, 60, 66, 89, 105, 296, 309, 361, 362, 503, 1862], "ζ = 3/8*": [20, 28, 33, 40, 53, 61, 69, 90, 97, 295, 307, 361, 362, 503, 1862], "ζ = 1/2": [21, 30, 37, 39, 48, 62, 81, 88, 90, 295, 306, 361, 362, 503, 1862]}, "(ζ, ζ, 0)": {"ζ = 0": [0, 0, 0, 27, 48, 68, 68, 86, 111, 297, 311, 362, 362, 504, 1861], "ζ = 1/6*": [16, 27, 29, 43, 52, 60, 65, 88, 103, 296, 308, 361, 362, 503, 1862], "ζ = 1/4*": [20, 29, 38, 44, 56, 63, 71, 86, 94, 297, 304, 361, 362, 503, 1862], "ζ = 1/3*": [21, 33, 33, 49, 60, 60, 82, 83, 83, 300, 300, 362, 362, 503, 1862], "ζ = 1/2": [21, 30, 37, 39, 48, 62, 81, 88, 90, 295, 306, 361, 362, 503, 1862]}, "(0, 0, ζ)": {"ζ = 0": [0, 0, 0, 48, 53, 68, 68, 86, 86, 297, 297, 362, 362, 505, 1861], "ζ = 1/8": [8, 8, 30, 48, 67, 67, 86, 86, 101, 265, 265, 392, 392, 513, 1858], "ζ = 1/4*": [9, 9, 36, 48, 62, 62, 86, 86, 167, 225, 225, 426, 426, 532, 1853], "ζ = 3/8*": [24, 24, 42, 48, 54, 54, 86, 86, 192, 192, 207, 452, 452, 553, 1846], "ζ = 1/2": [40, 40, 40, 40, 46, 46, 86, 86, 179, 179, 220, 462, 462, 563, 1843]}}, "density_of_states": {"bin_width_cm-1": 100, "percent_of_modes": [54, 7, 11, 5, 9, 7, 0, 0, 0, 0, 0, 0, 0, 0, 0, 0, 0, 0, 7]}, "mean_frequency_cm-1": 286, "mean_frequency_by_element_cm-1": {"Cs": 53, "Pd": 121, "C": 602}, "debye_temperature_of_the_mean_frequency_K": 548, "widest_gap_cm-1": 1275, "branch_groups": [{"branches": 11, "range_cm-1": [0, 311], "kinetic_energy_percent": {"Cs": 55, "Pd": 26, "C": 19}}, {"branches": 2, "range_cm-1": [361, 462], "kinetic_energy_percent": {"C": 97}}, {"branches": 1, "range_cm-1": [503, 563], "kinetic_energy_percent": {"C": 91}}, {"branches": 1, "range_cm-1": [1838, 1862], "kinetic_energy_percent": {"C": 100}}], "zero_point_energy_meV_per_atom": 53.2, "vibrational_free_energy_meV_per_atom": {"50 K": 51, "100 K": 43, "200 K": 16, "298 K": -20, "600 K": -171, "1000 K": -426}, "vibrational_entropy_J_per_K_mol_atoms": {"50 K": 10.1, "100 K": 19.4, "200 K": 31.5, "298 K": 39.6, "600 K": 55.2, "1000 K": 67.2}, "isochoric_heat_capacity_J_per_K_mol_atoms": {"50 K": 11.4, "100 K": 15.4, "200 K": 19.4, "298 K": 21.2, "600 K": 23.1, "1000 K": 24.0}, "isochoric_specific_heat_at_298_K_J_per_g_K": 0.267, "mean_on_site_force_constant_N_per_m": {"Cs": 27, "Pd": 158, "C": 488}, "rms_displacement_along_one_axis_at_298_K_Å": null, "rms_displacement_along_one_axis_at_0_K_Å": null, "rms_displacement_by_axis_at_298_K_Å": null}, "measured": ["The measured highest zone-centre phonon that isn't an LO mode is 1841 cm⁻¹ (quoted by Billetter, thesis, 2010).", "A measured frequency includes anharmonicity, which a harmonic one leaves out, and a mode that the measurement doesn't see can lie higher."], "ground_state": {"method": "r²SCAN", "program": "dft", "energy_above_hull_meV_per_atom": 0, "magnetic_order": "none"}, "notes_on_the_results": {"notes": ["No mode is imaginary at the wavevectors that were calculated. Between them the interpolation dips to 5i cm⁻¹ in a few modes, which is probably its own error. Calculated directly at q = (0, 0, 1/8), where it gave 3i, the lowest mode is 8 cm⁻¹.", "The optical frequencies at Γ are without the shift of the longitudinal modes, which takes none above the highest.", "The zone's boundary is listed only where a wave doubles the cell. The softest mode there has 80% of its kinetic energy on Pd and 18% on C, and moves the atoms mostly along c.", "The displacements are unsettled and may be far off, and the sums at 50 to 200 K are less sure than the rest, since they rest on the longest waves, which the interpolation makes too soft.", "The dispersion's lines are in the reciprocal axes of the conventional cell, and run from Γ up to the wave that doubles the primitive cell. A point with * is interpolated, which is least sure for the lowest branches, and can make a real mode imaginary. At ζ = 0 the longitudinal modes have their shift for that direction. Here the interpolation may well make the lowest modes too soft."]}, "run_times": {"this_property": ["r²SCAN single point, 8 runs (5 atoms): from 9 s to 25 s (both of those: 6×6×6 k-mesh) on 4 vCPUs (AMD EPYC), summing to 2.2 min.", "r²SCAN single point, 18 runs: from 10 s (10 atoms, 108 k-points) to 41 s (40 atoms, 36 k-points) on 16 vCPUs (AMD EPYC), summing to 4.8 min.", "r²SCAN DFPT permittivity and Born charges with their ground state (5 atoms, 5×5×5 k-mesh, 392-point k-mesh for the density and further k-points of its own for the field's response): 58 s on 4 vCPUs (AMD EPYC).", "phonopy, phonon spectrum and thermal properties from given force constants (5 atoms): 2 s on 4 vCPUs (Intel Xeon).", "phonopy, phonon density of states from given force constants (5 atoms): 2 s on 4 vCPUs (Intel Xeon).", "phonopy, phonon dispersion from given force constants (5 atoms): 1 s on 4 vCPUs (Intel Xeon).", "Together these used 90 vCPU-minutes."]}}